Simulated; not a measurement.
{"formula": "Sr2AlVO5", "space_group": "Ima2", "property": "relaxed structure and formation energy", "method": {"name": "r²SCAN+U (U = 1 eV on V)", "program": "dft", "known_error": "On oxides and halides with a U in our tests, it missed measured formation enthalpies by 0.03 eV per atom and volumes by 1% on average. Its competing phases and elements may have used any of our builds. Put on one zero, their energies agreed within 0.13 meV per atom in nine of ten, but about one magnetic run in fifty ended in another state."}, "notes": ["A learned potential took the relaxation's first steps, and DFT finished it. No distortion of lower symmetry was looked for, except any that an order of spins or orbitals brings, so the crystal may be unstable against one.", "The hull is built from a list of measured and predicted phases of these elements, in the same method. Most of those were relaxed by a learned potential and then loosely by DFT, which in a few left the potential's cell as it was.", "The energies of the metals with a U, and of O₂, F₂ and Cl₂, each have a shift that is fitted to measured formation enthalpies.", "A label such as O1 counts that element's sites, in the structure's order.", "The formation energy is relative to fcc Sr (ferromagnetic in r²SCAN, unlike the real metal; the moments lower that metal by about 8 meV per Sr atom), fcc Al, V's fitted energy and O₂'s fitted energy.", "Our list of phases has no other structure of this formula, so none was compared.", "In our tests on oxides, the gap in r²SCAN with a U missed measured ones by 0.5 eV on average, and was about as often too wide as too narrow.", "r²SCAN+U can choose the wrong magnetic order, or give one to a crystal that really has none."], "caution": "Some of these results are doubtful; see the notes after them.", "values": {"formation_energy_eV_per_atom": -3.116, "energy_above_hull_meV_per_atom": 0, "band_gap_eV": 1.09, "gap_is_direct": false, "least_direct_gap_eV": 1.25, "density_g_per_cm3": 4.7, "volume_Å3_per_atom": 13.09, "magnetic_order": "antiferromagnetic", "kind_of_order_is_decided_in_this_method": true, "net_moment_μB_per_formula_unit": 0.0, "dimensions_of_bonding": 3, "is_polar": true, "nearest_neighbours_Å": {"Al–O": 1.75, "V–O": 1.99, "Sr–O": 2.46}, "neighbours": {"Sr": "8 O at 2.46 to 2.89 Å [2 more O at 3.34 to 3.35 Å]", "Al": "4 O (2 at 1.75 and 2 at 1.78 Å) [AlO₄ tetrahedron, angles 106 to 126°]", "V": "6 O (4 at 1.99 and 2 at 2.22 Å) [VO₆ octahedron, uneven bonds, angles 87 to 94°]", "O1": "2 Al at 1.78 Å (148° apart) and 2 Sr at 2.52 Å", "O2": "2 V at 1.99 Å (171° apart) and 4 Sr (2 at 2.58 and 2 at 2.66 Å)", "O3": "1 Al at 1.75 Å, 1 V at 2.22 Å and 3 Sr (1 at 2.46, 1 at 2.71 and 1 at 2.89 Å)"}, "shortest_distances_of_other_pairs_Å": {"Sr–V": 3.21, "Sr–Al": 3.26, "Sr–Sr": 3.41, "Al–Al": 3.41, "Al–V": 3.77, "V–V": 3.97}, "lowest_mixture_of_other_formulas": [{"formula": "Sr3V2O6", "space_group": "R-3c", "share_of_atoms": 0.458, "formation_energy_eV_per_atom": -2.885, "structure_is_by_analogy": true}, {"formula": "Sr3Al4O9", "space_group": "P-1", "share_of_atoms": 0.444, "formation_energy_eV_per_atom": -3.38, "structure_is_by_analogy": true}, {"formula": "SrV2O4", "space_group": "Pmmn", "share_of_atoms": 0.097, "formation_energy_eV_per_atom": -2.745, "structure_is_by_analogy": true}], "energy_above_that_mixture_meV_per_atom": -24}, "structure": {"cell": {"a": 14.97, "b": 5.721, "c": 5.501}, "sites": [["Sr", "8c", 0.1136, 0.0183, 0], ["Al", "4b", 0.25, 0.5737, 0.023], ["V", "4a", 0, 0, 0.4948], ["O", "4b", 0.25, 0.6802, 0.3263], ["O", "8c", 0.0098, 0.7481, 0.2478], ["O", "8c", 0.1461, 0.0606, 0.4833]], "relaxed_in": "r²SCAN+U (U = 1 eV on V)", "before_relaxation": {"source": "a guess, made by putting other elements into another crystal's structure, and relaxing or resizing it with learned potentials", "space_group": "Ima2", "cell": {"a": 14.846, "b": 5.759, "c": 5.495}, "sites": [["Sr", "8c", 0.1133, 0.0179, 0], ["Al", "4b", 0.25, 0.5733, 0.0226], ["V", "4a", 0, 0, 0.4954], ["O", "4b", 0.25, 0.6867, 0.3217], ["O", "8c", 0.0101, 0.7485, 0.2475], ["O", "8c", 0.1457, 0.0626, 0.4859]]}}, "notes_on_the_results": {"notes": ["Through its 8 O, Sr shares faces with 3 Sr and 3 V, edges with 1 Al and 1 V, and corners with 9 Sr and 3 Al. Through its 4 O, Al shares edges with 2 Sr, and corners with 6 Sr, 2 Al (Al–O–Al 148°) and 2 V. Through its 6 O, V shares faces with 6 Sr, edges with 2 Sr, and corners with 2 Al and 4 V (V–O–V 171°).", "The relaxed crystal is itself among the listed phases, one built by analogy with a form of Ca₂AlVO₅.", "Occupations of the d shells' natural orbitals, out of 1 for each spin, with U = 1 eV on V: V, majority 0.99, 0.98, 0.28, 0.19, 0.17 and minority 0.23, 0.17, 0.13, 0.09 × 2.", "The electrons with a U may settle in several states, and this is the lowest that a search found in this cell.", "The band gap is indirect, from the zone-boundary point k = (0.5, 0, 0.5) to Γ. The least direct gap lies at Γ. Here k is in the reciprocal axes of the conventional cell."]}, "run_times": {"relaxation_and_ground_state": ["The learned potential PET-OMat, first guess at the structure, which DFT may not use (18 atoms): 11 s on 4 vCPUs (AMD EPYC).", "r²SCAN+U single point, 8 runs (18 atoms): from 13 s (64 k-points, light settings) to 41 s (64 k-points, spin-polarised, light settings) on 4 vCPUs (AMD EPYC), summing to 3.5 min.", "r²SCAN+U single point, 9 runs (spin-polarised): from 18 s (36 atoms, 32 k-points, light settings) to 53 s (18 atoms, 200 k-points) on 16 vCPUs (AMD EPYC), summing to 4.2 min.", "r²SCAN+U search for the lowest filling of the orbitals, 2 runs (18 atoms, 9 k-points, spin-polarised, light settings): 16 to 55 s each on 4 vCPUs (AMD EPYC).", "r²SCAN+U relaxation, 2 runs (18 atoms, spin-polarised, 6 steps): 24 s (72 k-points) and 26 s (36 k-points) on 16 vCPUs (AMD EPYC).", "r²SCAN+U single point with band energies, 2 runs (18 atoms, 200 k-points, spin-polarised): 40 s (bands at 23 k-points) and 42 s (bands at 90 k-points) on 16 vCPUs (AMD EPYC).", "Together these used 2.0 vCPU-hours."]}}